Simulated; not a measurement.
{"formula": "Cs2O", "space_group": "R-3m", "property": "band gap", "method": {"name": "HSE06, without phonons or spin–orbit coupling, but for the values that name the coupling", "program": "dft", "known_error": "In our tests on 150 semiconductors to which it gave 1 to 4 eV, HSE06 missed the measured gap by 0.3 eV on average, and was up to about 1 eV too narrow in ionic ones."}, "notes": ["Coordinates of k are in the reciprocal axes of the conventional cell."], "structure": {"cell": {"a": 4.132, "c": 19.421}, "sites": [["Cs", "6c", 0, 0, 0.2553], ["O", "3a", 0, 0, 0]], "relaxed_in": "r²SCAN+rVV10", "starting_structure": "a measured one from the Crystallography Open Database"}, "values": {"band_gap_eV": 2.27, "gap_type": "indirect", "valence_top_at": "zone-boundary point k = (0.5, 0, 0.5)", "conduction_bottom_at": "Γ", "least_direct_gap_eV": 2.92, "least_direct_gap_at": "Γ", "band_gap_with_spin_orbit_eV": 2.26}, "measured": ["The measured band gap is 1.65 eV, an indirect gap, at 4.2 K, by optical absorption, taken here to be of the form with space group R-3m (Gemming et al., Journal of Solid State Chemistry, 2005).", "The measured least direct gap is 2.2 eV, at 4.2 K, by optical absorption (Gemming et al., Journal of Solid State Chemistry, 2005).", "The measured optical gap is 1.65 eV, an indirect edge, at 4.2 K, by optical absorption, taken here to be of the form with space group R-3m (Gemming et al., Journal of Solid State Chemistry, 2005).", "A measured gap includes the effects of vibrations and of spin–orbit coupling, which usually narrow it, and an optical one is lower again by the exciton's binding. Where the gap is indirect, a value that isn't said to be direct or indirect may be the lowest direct gap.", "A measured optical gap includes the effect of vibrations, which usually narrow it, by as much as 1 eV in the widest gaps. The exciton's binding lowers it too, and only some calculations include that. It can lie above a calculated one where the gap is indirect or forbidden, or where it is read from a Tauc plot, which depends on the kind of transition that is assumed.", "Measured: band gap 2.0 eV.", "Measured: band gap 2.0 eV (n-type).", "Measured: band gap 2.0 eV (approximate)."], "ground_state": {"method": "r²SCAN+rVV10", "program": "dft", "energy_above_hull_meV_per_atom": 0, "band_gap_eV": 1.57, "magnetic_order": "none"}, "notes_on_the_results": {"notes": ["The gap with spin–orbit coupling is HSE06's, less the 0.01 eV that the coupling takes from the gap in r²SCAN on this structure."]}, "run_times": {"this_property": ["HSE06 single point with band energies (3 atoms, 108 k-points, bands at 1 k-point): 7 s on 16 vCPUs (AMD EPYC).", "r²SCAN single point, 2 runs (3 atoms): 4 s (108 k-points) and 6 s (500 k-points) on 4 vCPUs (AMD EPYC).", "r²SCAN single point with band energies, 3 runs (3 atoms, 108 k-points): from 4 s (bands at 11 k-points) to 5 s (bands at 19 k-points) on 4 vCPUs (AMD EPYC), summing to 14 s.", "r²SCAN+SOC single point with band energies (3 atoms, 108 k-points, with a search for the band edges over many further k-points): 9 s on 4 vCPUs (AMD EPYC).", "Together these used 4.1 vCPU-minutes.", "Of these, the runs added for a study of the band edges with spin–orbit coupling (methods run: r²SCAN, r²SCAN+SOC) used 2.2 vCPU-minutes.", "A calculation may also rest on runs that weren't added for it."]}}